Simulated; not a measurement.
{"formula": "CaIrZn2", "space_group": "Cmcm", "property": "surface energy and work function", "of": {"face": "(1 0 0)", "termination": "CaIrZn2, with CaIrZn2 at 2.09 Å beneath it as cut"}, "method": {"name": "r²SCAN on a slab", "program": "dft", "known_error": "In our r²SCAN tests, work functions were 0.2 eV too low on average and up to 0.7 (37 faces of 16 crystals), and five elements' mean surface energies within 21% of measurement; compounds' are untested."}, "notes": ["The surface stress is rough: in our test on one face of a metal, it went from 0.8 to 1.9 N/m with the mesh and the thickness.", "The cut breaks 22.1 Ca–Zn (3.16 to 3.36 Å), 11.1 Ir–Zn (2.56 Å), 5.5 Ca–Ir (3.05 Å) and 5.5 Zn–Zn (2.98 Å) bonds per nm², for the two new faces together.", "The slab is bare and stoichiometric. A learned potential (PET-OMat) chose its cut and starting positions, from which r²SCAN relaxed it. A reconstruction may have been missed, and no other thickness was tried.", "The values leave out spin–orbit coupling."], "caution": "The crystal's structure or ground state is in some doubt; see the notes after the results.", "structure": {"cell": {"a": 4.176, "b": 10.26, "c": 7.055}, "sites": [["Ca", "4c", 0, 0.066, 0.25], ["Ir", "4c", 0, 0.7827, 0.25], ["Zn", "8f", 0, 0.345, 0.0602]], "relaxed_in": "r²SCAN", "starting_structure": "a calculated one from the Open Quantum Materials Database", "slab": {"atoms": 40, "thickness_A": 10.4, "surface_cell": {"a": 7.05, "b": 10.26, "gamma": 90.0}}}, "values": {"surface_energy_J_per_m2": 1.21, "work_function_eV": 3.63, "tensile_surface_stress_averaged_over_directions_N_per_m": 1.3, "outer_atoms_move_out_from_slab_middle_A": {"Ca": -0.02, "Ir": -0.09, "Zn": -0.1}}, "ground_state": {"method": "r²SCAN", "program": "dft", "energy_above_hull_meV_per_atom": 66, "magnetic_order": "none"}, "notes_on_the_results": {"notes": ["The remaining notes are on the crystal's structure and ground state.", "The crystal lies 66 meV per atom above another structure of this formula, one built by analogy with a form of CaIrGa₂, in space group Pnma."]}, "run_times": {"this_property": ["The learned potential PET-OMat, first guess at the structure, which DFT may not use (8 atoms): 7 s on 4 vCPUs (Intel Xeon).", "The learned potential PET-OMat, screening and relaxations of candidate slabs, 3 runs (at most 112 atoms): from 34 s (1 face) to 4.1 min (14 faces) on 16 vCPUs, summing to 5.5 min.", "r²SCAN relaxation in a fixed cell, 3 runs (cell with vacuum): from 15 s (16 atoms, 81 k-points, 6 steps) to 37 s (40 atoms, 24 k-points, 5 steps) on 16 vCPUs (AMD EPYC), summing to 76 s.", "r²SCAN single point, 6 runs: from 12 s (8 atoms, 1,352 k-points) to 45 s (8 atoms, 1,536 k-points) on 16 vCPUs, summing to 2.7 min.", "Together these used 2.5 vCPU-hours.", "These runs were for 3 cuts of its faces together."]}}